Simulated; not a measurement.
{"formula": "Na3IrBr6", "space_group": "P2_1/c", "property": "Mössbauer parameters", "of": {"nucleus": "193Ir"}, "method": {"name": "r²SCAN+rVV10", "program": "dft", "known_error": "These runs use's own PAW data, which differ from the ground state's."}, "notes": ["Spin–orbit coupling is left out, which can move the gradients at and beside Ir. In our tests it moved some heavy elements' by next to nothing, and Bi's in Bi₂Se₃ by over half.", "The remaining notes are on the crystal's structure and ground state.", "In our tests on compounds of Rh, Ir, Pd, Pt or Au with oxygen or a halogen, the gap in r²SCAN+rVV10 was typically 30 to 50% narrower than HSE06's, which may itself be too wide."], "structure": {"cell": {"a": 6.863, "b": 7.374, "c": 12.195, "beta": 123.77}, "sites": [["Na", "2a", 0, 0, 0], ["Na", "4e", 0.2099, 0.0986, 0.7478], ["Ir", "2d", 0.5, 0, 0.5], ["Br", "4e", 0.1364, 0.1701, 0.4355], ["Br", "4e", 0.277, 0.7078, 0.4334], ["Br", "4e", 0.4086, 0.0414, 0.2719]], "relaxed_in": "r²SCAN+rVV10", "starting_structure": "a calculated one from the Alexandria database"}, "values": {"sites": {"Ir": {"isomer_shift_mm_per_s": -2.06, "quadrupole_splitting_mm_per_s": 0.22, "Vzz_1e21_V_per_m2": 1.3, "asymmetry": 0.77, "Vzz_axis": "towards a neighbouring Br"}}}, "ground_state": {"method": "r²SCAN+rVV10", "program": "dft", "energy_above_hull_meV_per_atom": 58, "magnetic_order": "none"}, "notes_on_the_results": {"notes": ["The parameters are for atoms at rest. Velocities are for the γ ray of 73 keV. The splitting has the sign of eQVzz, for the ground level's tabulated quadrupole moment Q of +751 mb (Stone, IAEA, INDC(NDS)-0833, 2021).", "By Löwdin's projections in the DFT code, Ir's d orbitals hold 7.78 electrons, and dxy + dx²−y² − (dxz + dyz)/2 − dz² is +0.01, with z along the axis of Vzz. These counts move charge from anions to cations, so they compare only between sites with like neighbours, and to about 0.03 electron. A positive imbalance makes Vzz more positive, but uneven p orbitals, which aren't counted, often outweigh it.", "The isomer shift is against Ir metal, from the density at the nucleus by a straight line that is fitted to the measured shifts of 7 sites. So few sites make the known error itself unsure, and five of them are complex ions, which we calculated in salts of our own choice."]}, "run_times": {"this_property": ["r²SCAN+rVV10 single point with electric field gradients (20 atoms, 72 k-points): 54 s on 4 vCPUs (Intel Xeon).", "r²SCAN+rVV10 single point (20 atoms, 72 k-points): 30 s on 16 vCPUs (Intel Xeon).", "Together these used 12 vCPU-minutes."]}}